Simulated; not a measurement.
{"formula": "BaSrBiSbO6", "space_group": "R3", "property": "band gap under pressure", "method": {"name": "r²SCAN, from cells of slightly less and more volume with the shape and atoms relaxed, at 0 K", "program": "dft", "known_error": "In our tests of r²SCAN on nine mostly stiff crystals without moments, the gap's dE/d ln V was on average 1.0 eV from the measured one and its dE/dP 7 meV per GPa, though a soft crystal's error per GPa can be many times that."}, "notes": ["The slopes leave out spin–orbit coupling, which can change them.", "The remaining notes are on the crystal's structure and ground state.", "With spin–orbit coupling a gap in r²SCAN is usually too narrow, so it needn't be nearer the real one than the gap without."], "caution": "Some of these results are doubtful; see the notes after them.", "values": {"gap_slope_with_pressure_meV_per_GPa": 22.3, "gap_slope_with_log_volume_eV": -2.87, "least_direct_gap_slope_with_log_volume_eV": -4.03, "hydrostatic_bulk_modulus_GPa": 129}, "structure": {"cell": {"a": 6.05, "c": 14.47}, "sites": [["Ba", "3a", 0, 0, 0], ["Sr", "3a", 0, 0, 0.4884], ["Bi", "3a", 0, 0, 0.7485], ["Sb", "3a", 0, 0, 0.2491], ["O", "9b", 0.0333, 0.5758, 0.9984], ["O", "9b", 0.1036, 0.3654, 0.8382]], "relaxed_in": "r²SCAN", "starting_structure": "a calculated one from the Materials Project"}, "ground_state": {"method": "r²SCAN", "program": "dft", "energy_above_hull_meV_per_atom": 21, "band_gap_eV": 2.55, "band_gap_with_spin_orbit_eV": 2.27, "magnetic_order": "none"}, "notes_on_the_results": {"notes": ["With 2% less and more volume (steps of 0.02 in ln V), and the shape and atoms relaxed, the pressure changes by +2.69 and −2.45 GPa, which is a bulk modulus of 129 GPa. Each 1% of volume changes a by 0.29% and c by 0.42%.", "The r²SCAN gap changes by +57 meV when squeezed and by −57 meV when stretched, so dE/d ln V is −2.87 eV and dE/dP is 22.3 meV per GPa.", "The least direct gap changes by +79 meV when squeezed and by −82 meV when stretched, so its dE/d ln V is −4.03 eV and its dE/dP is 31.3 meV per GPa.", "Its elastic constants didn't settle whether the structure is mechanically stable, and these results are for it with its symmetry kept.", "The remaining notes are on the crystal's structure and ground state.", "Without spin–orbit coupling, a wide gap in r²SCAN of an oxide of Bi is typically within about 10% of the measured edge of absorption."]}, "run_times": {"this_property": ["r²SCAN relaxation in a fixed cell, 5 runs (10 atoms, 7×7×7 k-mesh): from 11 s (2 steps) to 24 s (6 steps) on 16 vCPUs (AMD EPYC), summing to 96 s.", "r²SCAN single point with band energies, 3 runs (10 atoms, 4×4×4 k-mesh, bands at 45 k-points): 16 to 20 s each on 4 vCPUs (AMD EPYC), summing to 54 s.", "Together these used 29 vCPU-minutes."]}}